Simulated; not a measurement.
{"formula": "La6NbO12", "space_group": "R-3", "property": "plasma frequency and Fermi velocity", "method": {"name": "r²SCAN", "program": "The DFT code and BoltzTraP2 26.3.1", "known_error": "In our tests on 28 metals, its plasma frequencies missed the measured ones by 13% in the median and were mostly too high, most of all in the magnets Fe and FeSn, at 1.7 and 2.6 times the measured."}, "notes": ["BoltzTraP2 interpolated the bands from 376 irreducible k-points. The sums over the Fermi surface are at 300 K, without spin–orbit coupling. The plasma frequency is Drude's, unscreened. All electrons are taken to have one mean free path λ, which isn't calculated. Correlations that make electrons heavier are left out.", "These are the figures of the magnetic order that is given, and can change much with that order.", "The remaining notes are on the crystal's structure and ground state.", "Without a U, r²SCAN can turn an insulating oxide or halide with moments into a metal.", "r²SCAN can give a metal moments that are too large, or that the real one lacks, and can choose the wrong order."], "structure": {"cell": {"a": 10.327, "c": 9.919}, "sites": [["La", "18f", 0.0528, 0.2604, 0.6535], ["Nb", "3a", 0, 0, 0], ["O", "18f", 0.0392, 0.2276, 0.4041], ["O", "18f", 0.0409, 0.184, 0.8937]], "relaxed_in": "r²SCAN", "starting_structure": "a calculated one from the Alexandria database"}, "values": {"plasma_frequency_eV": 0.68, "rms_fermi_velocity_1e5_m_per_s": 0.67, "resistivity_times_mean_free_path_1e-16_ohm_m2": 77.5, "lowest_plasma_frequency_eV": 0.4, "highest_plasma_frequency_eV": 0.78, "resistivity_times_mean_free_path_along_best_axis_1e-16_ohm_m2": 60.0, "resistivity_times_mean_free_path_along_worst_axis_1e-16_ohm_m2": 186, "spin_polarisation_of_current_percent": -100}, "ground_state": {"method": "r²SCAN", "program": "dft", "energy_above_hull_meV_per_atom": 51, "magnetic_order": "ferromagnetic"}, "notes_on_the_results": {"notes": ["The plasma frequency is 0.78 eV in the ab plane and 0.40 along c, with a root mean square of 0.68.", "The resistivity times λ is 60.0 × 10⁻¹⁶ Ω m² in the ab plane and 186 along c, with a harmonic mean of 77.5.", "The mean plasma frequency is 0.01 eV for the majority spin and 0.68 eV for the minority spin, which add in squares. In these sums the two spins have 0.00 and 0.63 states per eV and atom. With one relaxation time, the current's spin polarisation is 100%, in favour of the minority spin.", "The remaining notes are on the crystal's structure and ground state.", "The ground state's Fermi level lies less than 0.1 eV below a gap of about 3.9 eV, with 1 hole between them for every 19 atoms."]}, "run_times": {"this_property": ["r²SCAN single point with band energies, 5 runs (19 atoms, 320 k-points, spin-polarised): from 37 s (bands at 50 k-points) to 90 s (bands at 376 k-points) on 16 vCPUs (AMD EPYC), summing to 5.0 min.", "BoltzTraP2, band interpolation and Boltzmann transport, 3 runs (19 atoms): from 3 s (14 bands, 50 irreducible k-points) to 6 s (15 bands, 376 irreducible k-points) on 4 vCPUs (AMD EPYC), summing to 12 s.", "Together these used 81 vCPU-minutes."]}}